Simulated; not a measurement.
{"material": "amorphous La₀.₆Y₀.₄O₁.₅ on 4H-SiC", "family": "amorphous insulators on GaN and silicon carbide", "design": {"channel": "4H-SiC", "host": "La", "guest": "Y", "share": 0.4, "nitrogen": 0}, "what": "one cell of amorphous La₀.₆Y₀.₄O₁.₅", "formula": "La23Y15O57", "method": "Quenched from the melt with the learned potential PET-MAD, which also gave the vibrations, and relaxed with its cell in r²SCAN (our DFT code). The gap with vibrations is from one snapshot, so its difference from the gap at rest is noisy. A gap is at Γ. It passes over one filled level for every 20 anions, and up to as many empty ones that are spread over fewer than ten atoms. The optical permittivity is from r²SCAN in VASP.", "check_against_measurements": {"summary": "Barriers for holes were compared with 18 photoemission values from three groups, mostly of simple oxides on GaN. A change of insulator within one group's values was 0.63 eV off, against 1.03 eV for predicting no change, but among the metal oxides alone it was hardly better than predicting no change. Barriers for electrons failed the same check (1.6 eV off, no better than no change), and oxynitrides, the interface's own dipole and the other properties are unchecked.", "properties": {"barrier for holes": {"bar": "missed, with an error in a change of 0.63 eV, where 0.5 was allowed and predicting no change gives 1.03", "least_change_taken_as_resolved": "0.65 eV"}}, "failed": {"barrier for electrons": "an error in a change of 1.63 eV, against a bar of 0.50 and 1.60 for predicting no change"}}, "known_limit": "Against 12 measured cases on GaN and SiC, ten of this method's conduction edges were within about 0.8 eV, as often high as low. MgO's was about 3 eV too low, and that of an oxide of Al and Ti 1.5 eV too high. So a change in the barrier for electrons between insulators was no better than predicting none.", "caveats": ["By our own rule, a cell is partly crystallised if its cations' strongest Bragg peak is over half a perfect crystal's. Glassy ones have 0.15 to 0.4 of it, and some lie between.", "The hybrid's gaps of these glasses can miss those of real films by about 2 eV either way. Silica's is 9.9 eV against a measured 8.9 (Afanas'ev and Stesmans, 2000), and MgO's barriers on GaN are 2.3 eV for holes and 0.1 for electrons, against a measured 1.2 and 2.8 (Supardan and colleagues, 2019)."], "quench_ps": 13.8, "partly_crystallised": false, "density_g_cm3": 5.865, "optical_permittivity_zz": 4.225, "gap_ev": {"r2scan": 3.695, "hse06": 4.709, "dielectric_dependent_pbe0": 5.335, "dielectric_dependent_pbe0_with_vibrations": 4.728}, "cations": {"La": {"anions_around": 6.609, "median_bond_angstrom": 2.471}, "Y": {"anions_around": 6.133, "median_bond_angstrom": 2.297}}, "largest_force_left_ev_angstrom": 0.073, "structure_from_learned_potential": {"lattice_angstrom": [[11.7, 0.0, 0.0], [0.0, 11.7, 0.0], [0.0, 0.0, 11.7]], "sites_fractional": [["O", 0.0392, 0.0005, 0.838], ["La", 0.6222, 0.5342, 0.3818], ["Y", 0.914, 0.988, 0.9874], ["O", 0.5107, 0.394, 0.4929], ["Y", 0.2602, 0.6091, 0.8964], ["Y", 0.4459, 0.9829, 0.1947], ["O", 0.014, 0.376, 0.7489], ["O", 0.9117, 0.3993, 0.2689], ["La", 0.0514, 0.8348, 0.7345], ["O", 0.4476, 0.6129, 0.3886], ["La", 0.5836, 0.5012, 0.9513], ["La", 0.2279, 0.7939, 0.4443], ["La", 0.4968, 0.1819, 0.4789], ["O", 0.1496, 0.3645, 0.5193], ["O", 0.7715, 0.603, 0.979], ["La", 0.9463, 0.3608, 0.4577], ["O", 0.1584, 0.1923, 0.75], ["La", 0.9644, 0.2688, 0.1204], ["Y", 0.8292, 0.6328, 0.5502], ["O", 0.5255, 0.3125, 0.9552], ["O", 0.5792, 0.2392, 0.6637], ["O", 0.8307, 0.8874, 0.1426], ["O", 0.3804, 0.9902, 0.8637], ["O", 0.086, 0.9871, 0.0901], ["La", 0.3577, 0.3076, 0.104], ["O", 0.9873, 0.544, 0.5203], ["Y", 0.6548, 0.4098, 0.6468], ["Y", 0.9015, 0.7865, 0.289], ["La", 0.6056, 0.8488, 0.4462], ["O", 0.028, 0.1418, 0.4068], ["O", 0.3224, 0.1138, 0.1295], ["Y", 0.1831, 0.8395, 0.1621], ["O", 0.263, 0.4541, 0.7744], ["La", 0.3225, 0.4455, 0.4261], ["La", 0.9736, 0.6706, 0.9737], ["O", 0.6007, 0.0014, 0.5927], ["La", 0.8616, 0.4422, 0.8514], ["O", 0.4121, 0.8257, 0.5242], ["O", 0.0254, 0.2102, 0.9482], ["La", 0.6874, 0.7546, 0.1082], ["O", 0.333, 0.4668, 0.233], ["O", 0.7813, 0.0776, 0.8634], ["O", 0.8877, 0.8043, 0.6238], ["O", 0.0541, 0.866, 0.3467], ["Y", 0.1239, 0.5093, 0.6471], ["La", 0.4082, 0.2993, 0.775], ["O", 0.7669, 0.3588, 0.0292], ["O", 0.5367, 0.7983, 0.7415], ["O", 0.6293, 0.663, 0.5512], ["O", 0.8302, 0.1278, 0.0975], ["O", 0.1532, 0.2948, 0.1809], ["Y", 0.9595, 0.982, 0.4869], ["O", 0.7694, 0.5684, 0.727], ["Y", 0.8119, 0.5018, 0.1474], ["La", 0.2132, 0.0687, 0.9365], ["O", 0.2852, 0.937, 0.3002], ["O", 0.8939, 0.8244, 0.8858], ["O", 0.3579, 0.8447, 0.0897], ["O", 0.3695, 0.145, 0.6251], ["O", 0.594, 0.0779, 0.1072], ["O", 0.3154, 0.7506, 0.7865], ["O", 0.5565, 0.0393, 0.3477], ["O", 0.1575, 0.6916, 0.0396], ["La", 0.7252, 0.7694, 0.7811], ["La", 0.4177, 0.9544, 0.6748], ["O", 0.9378, 0.6449, 0.1693], ["La", 0.4409, 0.6509, 0.6364], ["La", 0.1855, 0.1692, 0.5617], ["La", 0.4116, 0.6592, 0.1994], ["O", 0.1285, 0.9409, 0.577], ["La", 0.1357, 0.5165, 0.1734], ["O", 0.8045, 0.9264, 0.3901], ["O", 0.7744, 0.6748, 0.3665], ["O", 0.6268, 0.554, 0.1709], ["Y", 0.6824, 0.1912, 0.9864], ["O", 0.0791, 0.6316, 0.8014], ["O", 0.2559, 0.6068, 0.5488], ["Y", 0.4424, 0.8194, 0.9169], ["O", 0.9944, 0.4556, 0.0177], ["O", 0.2224, 0.6848, 0.2704], ["O", 0.2918, 0.2491, 0.9294], ["Y", 0.7181, 0.1151, 0.6898], ["O", 0.5208, 0.4789, 0.7605], ["O", 0.6276, 0.8206, 0.9489], ["La", 0.7325, 0.0438, 0.2442], ["O", 0.439, 0.6307, 0.9856], ["O", 0.2396, 0.4619, 0.0172], ["La", 0.1833, 0.1135, 0.2739], ["O", 0.767, 0.4428, 0.5003], ["O", 0.7791, 0.2957, 0.7572], ["Y", 0.142, 0.3549, 0.8919], ["O", 0.8895, 0.1075, 0.6137], ["O", 0.5562, 0.8195, 0.2425], ["Y", 0.9718, 0.1737, 0.772], ["O", 0.3172, 0.2185, 0.3968]]}, "structure_after_r2scan": {"lattice_angstrom": [[11.324, -0.227, -0.156], [-0.227, 11.121, 0.046], [-0.156, 0.046, 12.238]], "sites_fractional": [["O", 0.044, 0.0005, 0.8674], ["La", 0.6066, 0.4982, 0.3684], ["Y", 0.8952, 0.9691, 0.9831], ["O", 0.4759, 0.3984, 0.4946], ["Y", 0.2467, 0.6755, 0.8831], ["Y", 0.4402, 0.0067, 0.2143], ["O", 0.0358, 0.3841, 0.7628], ["O", 0.8048, 0.3172, 0.2559], ["La", 0.0315, 0.8611, 0.7282], ["O", 0.4708, 0.641, 0.3712], ["La", 0.5308, 0.5332, 0.9177], ["La", 0.2248, 0.7859, 0.4377], ["La", 0.4766, 0.1797, 0.4848], ["O", 0.1217, 0.351, 0.534], ["O", 0.7391, 0.5845, 0.9756], ["La", 0.9469, 0.3571, 0.4092], ["O", 0.1915, 0.1966, 0.7675], ["La", 0.9638, 0.2468, 0.1093], ["Y", 0.8298, 0.6204, 0.5325], ["O", 0.5597, 0.3226, 0.952], ["O", 0.5986, 0.2082, 0.638], ["O", 0.8931, 0.8154, 0.1077], ["O", 0.5123, 0.0671, 0.8561], ["O", 0.0809, 0.0276, 0.1115], ["La", 0.4258, 0.3148, 0.1077], ["O", 0.9976, 0.5603, 0.4886], ["Y", 0.6742, 0.3935, 0.6392], ["Y", 0.9027, 0.7457, 0.2779], ["La", 0.5979, 0.819, 0.4257], ["O", 0.9726, 0.1367, 0.3963], ["O", 0.3133, 0.1551, 0.1703], ["Y", 0.1656, 0.8543, 0.1638], ["O", 0.2732, 0.5195, 0.7648], ["La", 0.2741, 0.4243, 0.4087], ["La", 0.9504, 0.6715, 0.9761], ["O", 0.6365, 0.9268, 0.6477], ["La", 0.8656, 0.4333, 0.85], ["O", 0.4092, 0.812, 0.5359], ["O", 0.0634, 0.2289, 0.9564], ["La", 0.6778, 0.7677, 0.105], ["O", 0.3355, 0.4505, 0.2316], ["O", 0.8089, 0.0943, 0.868], ["O", 0.8769, 0.8032, 0.5943], ["O", 0.046, 0.8593, 0.3381], ["Y", 0.1126, 0.5143, 0.6415], ["La", 0.4358, 0.2439, 0.7879], ["O", 0.806, 0.3224, 0.0106], ["O", 0.5062, 0.7283, 0.7867], ["O", 0.6302, 0.6479, 0.5632], ["O", 0.8196, 0.0919, 0.1068], ["O", 0.0896, 0.3421, 0.2624], ["Y", 0.943, 0.9567, 0.4754], ["O", 0.7958, 0.5544, 0.7074], ["Y", 0.763, 0.458, 0.1286], ["La", 0.2142, 0.0747, 0.9633], ["O", 0.281, 0.9406, 0.3024], ["O", 0.8682, 0.817, 0.8581], ["O", 0.3385, 0.9156, 0.0726], ["O", 0.3675, 0.1126, 0.6296], ["O", 0.5714, 0.1487, 0.1466], ["O", 0.299, 0.8641, 0.8346], ["O", 0.5607, 0.043, 0.3699], ["O", 0.1424, 0.7216, 0.0316], ["La", 0.7102, 0.7545, 0.7369], ["La", 0.4288, 0.9239, 0.6862], ["O", 0.9214, 0.5763, 0.1751], ["La", 0.436, 0.5969, 0.6222], ["La", 0.1691, 0.1522, 0.586], ["La", 0.4097, 0.6537, 0.1906], ["O", 0.1278, 0.9302, 0.5572], ["La", 0.141, 0.5184, 0.1498], ["O", 0.7963, 0.9118, 0.3537], ["O", 0.7504, 0.6607, 0.3598], ["O", 0.5847, 0.5118, 0.1675], ["Y", 0.6668, 0.1527, 0.9871], ["O", 0.0782, 0.6684, 0.7907], ["O", 0.2528, 0.5895, 0.53], ["Y", 0.4676, 0.8852, 0.9428], ["O", 0.0384, 0.4721, 0.9859], ["O", 0.2099, 0.684, 0.257], ["O", 0.3206, 0.2603, 0.9487], ["Y", 0.7367, 0.092, 0.7007], ["O", 0.5292, 0.4466, 0.7429], ["O", 0.6558, 0.9257, 0.9996], ["La", 0.7395, 0.1015, 0.2758], ["O", 0.4975, 0.7107, 0.018], ["O", 0.306, 0.5187, 0.0013], ["La", 0.1602, 0.1171, 0.2903], ["O", 0.7626, 0.4252, 0.4852], ["O", 0.8061, 0.2859, 0.7318], ["Y", 0.1835, 0.3833, 0.8871], ["O", 0.9293, 0.0676, 0.644], ["O", 0.5441, 0.8336, 0.2297], ["Y", 0.9863, 0.1809, 0.7914], ["O", 0.283, 0.2092, 0.4247]]}, "run_times": ["r²SCAN and HSE06 on the channel's crystal in our DFT code (8 atoms): 8 s on 16 vCPUs (Intel Xeon).", "melt, quench and vibrations of the glass with PET-MAD, 6 runs (95 atoms): 1,026 to 1,241 s each on 4 vCPUs (AMD EPYC, Intel Xeon).", "r²SCAN relaxation of the glass in our DFT code, 6 runs (95 atoms): 117 to 526 s each on 16 vCPUs (AMD EPYC).", "levels of the glass in our DFT code, once with HSE06 and twice with dielectric-dependent PBE0, 6 runs (95 atoms): 269 to 451 s each on 16 vCPUs (AMD EPYC).", "melt and quench of the insulator on the channel with PET-MAD, 10 runs (265 atoms): 1,168 to 1,535 s each on 16 vCPUs (AMD EPYC).", "r²SCAN relaxation of the stack in our DFT code, 10 runs (361 atoms): 256 to 738 s each on 16 vCPUs (AMD EPYC, Intel Xeon)."]}